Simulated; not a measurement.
{"formula": "MoCrNi14", "space_group": "P4/mmm", "property": "magnetic ground state among collinear orders", "method": {"name": "r²SCAN", "program": "dft", "known_error": "On metals of V to Ni other than oxides and halides in our tests, it told rightly whether a magnet has a net moment or is an antiferromagnet in 82 of 96, made strong magnets' net moments 14% too large on average, and gave moments to 13 of 22 that have no magnetic order. Its competing phases and elements may have used any of our builds. Put on one zero, their energies agreed within 0.13 meV per atom in nine of ten, but about one magnetic run in fifty ended in another state."}, "notes": ["The moments are spins alone, and a site's is that within a sphere whose radius is about 0.4 of its atom's shortest bond.", "A label such as Ni1 counts that element's sites, in the structure's order.", "Moments that are too large can reverse the polarisation's sign, as they do in iron.", "r²SCAN puts the magnetic metals Cr, Fe and Co too low in energy beside many of their compounds, so one that has been made can seem unstable, most of all where that element is among its competing phases.", "In our tests r²SCAN made most magnetic metals' net moments too large, a few by over half. A weak moment can be several times too large, and even a large one may not be real."], "caution": "Some of these results are doubtful; see the notes after them.", "structure": {"cell": {"a": 4.984, "c": 7.027}, "sites": [["Mo", "1a", 0, 0, 0], ["Cr", "1c", 0.5, 0.5, 0], ["Ni", "1b", 0, 0, 0.5], ["Ni", "1d", 0.5, 0.5, 0.5], ["Ni", "2e", 0, 0.5, 0.5], ["Ni", "2f", 0, 0.5, 0], ["Ni", "8r", 0.2503, 0.2503, 0.2548]], "relaxed_in": "r²SCAN", "starting_structure": "a calculated one from the Alexandria database"}, "values": {"magnetic_order": "ferrimagnetic", "kind_of_order_is_decided_in_this_method": false, "net_moment_μB_per_formula_unit": 2.88, "magnetisation_T": 0.19, "site_moments_μB": {"Cr": -2.65, "Ni1": 0.92, "Ni2": 0.74, "Ni3": 0.73, "Ni5": 0.4}, "spin_polarisation_at_fermi_level_percent": -83, "list_of_orders": [{"order": "parallel spins on Cr with Ni1, Ni2, Ni3 and Ni5 opposed", "energy_meV_per_magnetic_atom": -12.9}, {"order": "spins opposed in none of the Cr–Cr pairs at 4.98 Å and all at 7.02 Å", "energy_meV_per_magnetic_atom": -11.0}, {"order": "parallel spins", "energy_meV_per_magnetic_atom": 0}, {"order": "spins opposed in half of the Cr–Cr pairs at 4.98 Å and all at 7.02 Å", "energy_meV_per_magnetic_atom": 2.2}, {"order": "spins opposed in all of the Cr–Cr pairs at 4.98 Å and all at 7.02 Å", "energy_meV_per_magnetic_atom": 10.8}]}, "ground_state": {"method": "r²SCAN", "program": "dft", "energy_above_hull_meV_per_atom": 38}, "notes_on_the_results": {"notes": ["By their coarse meshes of k-points, the list's energies can be several meV off.", "The polarisation is averaged over about 0.1 eV, and is negative since it favours the minority spin.", "The magnetic order is undecided, since the lowest states are too close to rank with confidence. One of them has a net moment of 5.5 μB per formula unit, and the values are for another. Spins are parallel out to 2.49 Å, and opposed in all of the Cr–Ni2 pairs at 3.51 Å and in none of the Ni1–Ni2 pairs at 3.52 Å. That leaves out the Ni atoms with smaller moments.", "This is the lowest state found from eight collinear starts. The list's distances and energies, per magnetic atom, are from rougher runs with fewer k-points, on the structure relaxed from parallel spins. The lowest of them is this state. The list leaves out further states, from +43 up. The atoms that count as magnetic here are all of the Cr and 2/7 of the Ni."]}}